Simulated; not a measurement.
{"formula": "RbZn(HSeO3)2Cl", "space_group": "P2/c", "property": "relaxed structure and formation energy", "method": {"name": "r²SCAN", "program": "dft", "known_error": "On oxides and halides in our tests, it missed measured formation enthalpies by 0.07 eV per atom and volumes by 1% on average. Its competing phases and elements may have used any of our builds. Put on one zero, their energies agreed within 0.13 meV per atom in nine of ten, but about one magnetic run in fifty ended in another state."}, "notes": ["The hull is built from a list of measured and predicted phases of these elements, in the same method. Most of those were relaxed by a learned potential and then loosely by DFT, which in a few left the potential's cell as it was.", "A label such as O1 counts that element's sites, in the structure's order.", "Our list of phases has no other structure of this formula, so none was compared.", "The gap in r²SCAN is typically 20 to 30% too narrow, by our tests."], "structure": {"cell": {"a": 6.426, "b": 6.157, "c": 10.733, "beta": 103.28}, "sites": [["Rb", "2e", 0, 0.1628, 0.25], ["Zn", "2f", 0.5, 0.5605, 0.25], ["H", "4g", 0.0687, 0.341, 0.589], ["Se", "4g", 0.2954, 0.311, 0.9886], ["Cl", "2f", 0.5, 0.9338, 0.25], ["O", "4g", 0.0326, 0.2155, 0.926], ["O", "4g", 0.2463, 0.4523, 0.1157], ["O", "4g", 0.3135, 0.491, 0.3835]], "relaxed_in": "r²SCAN", "before_relaxation": {"source": "a measured one from the Crystallography Open Database", "space_group": "P2/c", "cell": {"a": 6.479, "b": 6.11, "c": 10.741, "beta": 103.61}, "sites": [["Rb", "2e", 0, 0.1668, 0.25], ["Zn", "2f", 0.5, 0.5617, 0.25], ["H", "4g", 0.04, 0.335, 0.589], ["Se", "4g", 0.2943, 0.3086, 0.9879], ["Cl", "2f", 0.5, 0.9394, 0.25], ["O", "4g", 0.0348, 0.2127, 0.9252], ["O", "4g", 0.2477, 0.4514, 0.114], ["O", "4g", 0.3122, 0.4936, 0.3828]]}}, "values": {"formation_energy_eV_per_atom": -1.227, "energy_above_hull_meV_per_atom": 0, "cohesive_energy_eV_per_atom": 3.56, "band_gap_eV": 4.93, "gap_is_direct": false, "least_direct_gap_eV": 5.0, "density_g_per_cm3": 3.55, "volume_Å3_per_atom": 15.9, "magnetic_order": "none", "dimensions_of_bonding": 3, "is_polar": false, "nearest_neighbours_Å": {"H–O": 1.0, "Se–O": 1.68, "Zn–O": 2.02, "Zn–Cl": 2.3, "Rb–O": 2.97}, "neighbours": {"Rb": "8 O (2 at 2.97, 4 at 2.98 and 2 at 3.55 Å) and 2 Cl at 3.51 Å [2 more O at 4.25 Å]", "Zn": "4 O (2 at 2.02 and 2 at 2.11 Å) and 1 Cl at 2.30 Å [ZnO₄Cl square pyramid]", "H": "1 O at 1.00 Å, facing 1 O at 1.69 Å (O–H···O 178°)", "Se": "3 O (1 at 1.68, 1 at 1.71 and 1 at 1.77 Å) [SeO₃ trigonal pyramid]", "Cl": "1 Zn at 2.30 Å and 2 Rb at 3.51 Å", "O1": "1 H at 1.00 Å, 1 Se at 1.77 Å and 2 Rb at 2.98 and 3.55 Å", "O2": "1 H at 1.69 Å (bonded to another atom), 1 Se at 1.71 Å, 1 Zn at 2.02 Å (Se–O–Zn 118°) and 1 Rb at 2.97 Å", "O3": "1 Se at 1.68 Å, 1 Zn at 2.11 Å (Se–O–Zn 116°) and 1 Rb at 2.98 Å"}, "shortest_distances_of_other_pairs_Å": {"Rb–Se": 3.84}, "lowest_mixture_of_other_formulas": [{"formula": "Rb(H2SeO3)(HSeO3)", "space_group": "P2_12_12_1", "share_of_atoms": 0.462, "formation_energy_eV_per_atom": -1.097, "structure_is_from": "the Materials Project"}, {"formula": "Zn(HSeO3)2", "space_group": "P2_1/c", "share_of_atoms": 0.211, "formation_energy_eV_per_atom": -1.027, "structure_is_by_analogy": true}, {"formula": "ZnSeO3", "space_group": "Pbca", "share_of_atoms": 0.192, "formation_energy_eV_per_atom": -1.193, "structure_is_from": "the Materials Project"}, {"formula": "Rb2ZnCl4", "space_group": "Pnma", "share_of_atoms": 0.135, "formation_energy_eV_per_atom": -1.941, "structure_is_from": "the Materials Project"}], "energy_above_that_mixture_meV_per_atom": -13}, "measured": ["Measured at an unlisted temperature: a = 6.479 Å, b = 6.110 Å, c = 10.741 Å and β = 103.61° (Spirovski et al., Zeitschrift für Kristallographie - New Crystal Structures 222, 91, 2007; COD 8102967). The relaxed volume is the same. In the measured cell, the relaxed fractional coordinates put every atom but H within 0.04 Å of its measured place, and every H within 0.19 Å. A measured place of H is often rough, above all where it was found with X-rays, which hardly see H and put it too near the atom that it is bonded to.", "Measured: volume 15.89 Å³/atom (293 K, diffraction)."], "notes_on_the_results": {"notes": ["DFT reaches this structure both by itself and after a learned potential has taken the relaxation's first steps. No distortion of lower symmetry was looked for, except any that an order of spins or orbitals brings, so the crystal may be unstable against one.", "Through its 1 Cl and 4 O, Zn shares corners with 4 Se. Through its 3 O, Se shares corners with 2 Zn. That count leaves out Rb.", "The formation energy is relative to bcc Rb, hcp Zn, H₂ molecules, trigonal Se, Cl₂ molecules and O₂ molecules.", "The relaxed crystal is itself among the listed phases, one from the Materials Project, and the Materials Project or the COD lists a sample in its space group.", "No moments survive from a start with parallel spins.", "The band gap is indirect, from the zone-boundary point k = (0, 0.5, 0) to Γ. The least direct gap lies at Γ. Here k is in the reciprocal axes of the conventional cell."]}, "run_times": {"relaxation_and_ground_state": ["The learned potential PET-MAD, first guess at the structure, which DFT may not use (26 atoms): 18 s on 4 vCPUs (AMD EPYC).", "r²SCAN single point, 3 runs (26 atoms): from 11 s (90 k-points) to 13 s (24 k-points, spin-polarised) on 16 vCPUs (AMD EPYC), summing to 36 s.", "r²SCAN relaxation, 2 runs (26 atoms, 7 steps): 7 s (18 k-points) and 15 s (24 k-points) on 16 vCPUs (AMD EPYC).", "r²SCAN single point with band energies (26 atoms, 24 k-points, bands at 74 k-points): 13 s on 16 vCPUs (AMD EPYC).", "r²SCAN single point with band energies (26 atoms, 24 k-points, bands at 10 k-points): 20 s on 4 vCPUs (AMD EPYC).", "Together these used 21 vCPU-minutes."]}}